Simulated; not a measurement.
{"formula": "Y4GeSbTe2", "space_group": "P2/m", "property": "Mössbauer parameters", "of": {"nucleus": "121Sb"}, "method": {"name": "r²SCAN+rVV10", "program": "dft", "known_error": "In our tests its isomer shifts missed 16 measured ones by 0.5 mm/s on average, and its quadrupole couplings missed 83 measured ones of various elements, three of them Sb's, by 10% in the median."}, "notes": ["The parameters are for atoms at rest. Velocities are for the γ ray of 37.13 keV. The coupling is eQVzz, for the ground level's tabulated quadrupole moment Q of −543 mb (Stone, IAEA, INDC(NDS)-0833, 2021).", "The isomer shift is against InSb, from the density at the nucleus by a straight line that is fitted to the measured shifts of 16 sites. In our tests that line put InSb itself at +0.47 mm/s, and not at zero. How well it ranks similar crystals hasn't been tested.", "Spin–orbit coupling is left out, which can move the gradients at and beside Sb and Te. In our tests it moved some heavy elements' by next to nothing, and Bi's in Bi₂Se₃ by over half."], "values": {"sites": {"Sb": {"isomer_shift_mm_per_s": 1.64, "quadrupole_coupling_mm_per_s": -0.67, "Vzz_1e21_V_per_m2": 1.53, "asymmetry": 0.27, "Vzz_axis": "at 50° to its shortest bond (to Y)"}}}, "structure": {"cell": {"a": 7.473, "b": 4.291, "c": 7.508, "beta": 109.31}, "sites": [["Y", "2m", 0.2426, 0, 0.7703], ["Y", "2n", 0.23, 0.5, 0.2244], ["Ge", "1a", 0, 0, 0], ["Sb", "1e", 0.5, 0.5, 0], ["Te", "1f", 0, 0.5, 0.5], ["Te", "1g", 0.5, 0, 0.5]], "relaxed_in": "r²SCAN+rVV10", "starting_structure": "a calculated one from the Alexandria database"}, "ground_state": {"method": "r²SCAN+rVV10", "program": "dft", "energy_above_hull_meV_per_atom": 6, "magnetic_order": "none"}, "notes_on_the_results": {"notes": ["By Löwdin's projections, Sb's valence shell holds 1.49 s and 4.01 p electrons, of which the p orbital along the axis of Vzz holds 1.35 electrons, and the two across it 1.33 each on average. These counts move charge from anions to cations, so they compare only between sites with like neighbours, and to about 0.03 electron. In our tests an imbalance of under 0.2 electron followed the gradient poorly. In a few test crystals an s electron was worth about −19 mm/s of shift, and a p electron +1."]}, "run_times": {"this_property": ["r²SCAN+rVV10 single point with electric field gradients, 2 runs (8 atoms): 24 s (864 k-points) and 39 s (1,760 k-points) on 16 vCPUs (AMD EPYC).", "r²SCAN+rVV10 single point (8 atoms, 384 k-points): 18 s on 16 vCPUs (AMD EPYC).", "Together these used 22 vCPU-minutes."]}}